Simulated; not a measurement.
{"reaction": "ZnMe(NHMe) → ZnHMe + HN=CH2", "what": "β-Hydride elimination from NHMe in methyl(methylamido)zinc, in the gas", "ligands": {"Me": "methyl", "NHMe": "methylamido"}, "about": "Each species is calculated as one uncharged molecule in vacuum, in its lowest form found, whatever its form in a real solid, liquid or vapour. Molecules are chosen to fill series, and some have never been made.", "series": ["β-Hydride elimination from X in ZnMeX, in the gas", "β-Hydride elimination from NHMe in Zn(NHMe)Z, in the gas"], "method": {"program": "The DFT code, in Gaussian basis sets, with all electrons and scalar relativity (X2C).", "structures": "Shapes, conformers and spins were searched with the learned potential OrbMol-v2. The lowest few of each spin were then relaxed in PBE0-D3(BJ), which also gave the harmonic vibrations. That used x2c-TZVPPall on C and H, and the energies' basis on other atoms.", "energies": "Single points on those structures, each with a search for lower electronic states, in x2c-TZVPPall (quadruple zeta from K on) with added diffuse functions, and with no counterpoise correction. Open shells are unrestricted, and so is a singlet where that lowers it. Each species has the spin that is lowest in ωB97M-V, which is the main method. ωB97M(2) is a double hybrid.", "CCSD(T)": "On restricted Hartree–Fock orbitals, in x2c-TZVPPall, plus MP2's change on going to x2c-QZVPPall with added diffuse functions. Hf to Hg instead have cc-pwCVTZ-PP and cc-pwCVQZ-PP, with core potentials. The valence is correlated, with any shells just under it, and the rest is frozen. It isn't extrapolated to a complete basis.", "thermal_terms": "An ideal gas at 1 bar, of rigid rotors with PBE0-D3(BJ)'s unscaled harmonic vibrations. The entropy of modes under about 100 cm⁻¹ is damped by Grimme's formula. Only one conformer counts, so entropies and free energies of floppy molecules are rough. All the methods share these terms, and the spin–orbit shift.", "charges_and_bond_orders": "Intrinsic charges and spin populations come from the DFT code's own form of intrinsic atomic orbitals, and bond orders are Wiberg–Mayer indices in similar orbitals.", "spin_orbit_coupling": "Only degenerate radicals' first-order lowering is counted, from their PBE0 orbitals, or for a free atom from the DFT code's built-in PBE atom."}, "check_against_measurements": "This kind of step is unchecked, as the check had no such case. On 16 measured enthalpies of reductive elimination (of H2, CH4, SiH4 or a halogen, mostly from groups 13 and 14), ωB97M-V is off by a mean of 11 kJ/mol (3.7%), and passes the marks that were set beforehand.", "check_of_the_search": "Of 139 random reactions that were searched again, with 2.5 times the effort and other random starts, 0 of 263 species and 2 of 32 saddles came out over 4 kJ/mol lower. The largest fall in a barrier was 41 kJ/mol (13%). The reaction enthalpies moved by a mean of 0.1 kJ/mol (0.04%). That leaves out 1 whose repeat hadn't ended.", "products_less_reactants": {"enthalpy_at_298_K_kJ_per_mol": {"ωB97M-V": 114.4, "PBE0-D3(BJ)": 128.6, "r²SCAN-D4": 124.0, "ωB97M(2)": 120.1, "CCSD(T)": 120.3}, "agreement": "The 5 values agree on its sign. They span 14 kJ/mol, or 12% of ωB97M-V's.", "its_parts_kJ_per_mol": {"ωB97M-V electronic energy": 132.5, "spin–orbit shift": 0.0, "PBE0-D3(BJ) zero-point energy": -18.4, "heating to 298 K": 0.3}, "PBE0-D3(BJ)_entropy_at_298_K_J_per_mol_K": 122, "ωB97M-V_Gibbs_energy_at_1_bar_kJ_per_mol": {"298 K": 78, "500 K": 51, "700 K": 24}, "D3(BJ)_dispersion's_part_of_PBE0's_value_kJ_per_mol": 5.1}, "barrier": {"path": "One step, in the reactant's spin, in which a hydrogen moves from the ligand's β carbon to the centre, through a four-membered ring. No other mechanism was searched, and one may be faster.", "search": "It's the lowest found in 16 tries with the learned potential OrbMol-v2, refined in PBE0-D3(BJ). It was followed downhill to both sides in PBE0-D3(BJ) too.", "check_against_measurements": "This reaction counts as unchecked, as the check had too few cases like it. A check on 9 measured activation energies (of β-hydride elimination from alkyls of B, Al and Ga, and of the decay of SiH4, Si2H6 and GeH4) missed its marks, as only 5 gave a saddle in PBE0. With ωB97M-V added for such saddles, 9 of the same cases give one, and ωB97M-V is off by a mean of 10 kJ/mol (6.3%), and most on Si2H6, whose saddle lies under its products. Its changes between like molecules are 83% off, and too few are clear for a verdict.", "from_the_separate_reactants_to_the_saddle_without_tunnelling": {"enthalpy_at_298_K_kJ_per_mol": {"ωB97M-V": 177.8, "PBE0-D3(BJ)": 173.7, "r²SCAN-D4": 160.8, "ωB97M(2)": 180.4, "CCSD(T)": 175.1}, "agreement": "The 5 values agree on its sign. They span 20 kJ/mol, or 11% of ωB97M-V's.", "its_parts_kJ_per_mol": {"ωB97M-V electronic energy": 193.3, "spin–orbit shift": 0.0, "PBE0-D3(BJ) zero-point energy": -13.1, "heating to 298 K": -2.5}, "PBE0-D3(BJ)_entropy_at_298_K_J_per_mol_K": -18, "ωB97M-V_Gibbs_energy_at_1_bar_kJ_per_mol": {"298 K": 183, "500 K": 186, "700 K": 188}, "D3(BJ)_dispersion's_part_of_PBE0's_value_kJ_per_mol": -1.3}, "saddle_in_PBE0-D3(BJ)": {"imaginary_wavenumber_cm⁻¹": 595, "breaking": [{"bond": "C–H", "length_Å": 1.693, "order": 0.4}, {"bond": "Zn–N", "length_Å": 2.078, "order": 0.14}], "forming": [{"bond": "Zn–H", "length_Å": 1.66, "order": 0.2}], "moving_hydrogen's_intrinsic_charge_e": -0.39, "centre's_intrinsic_charge_e": 1.31, "atoms_Å": "Zn 0.000 0.000 0.000; C -1.322 -1.352 0.371; H -0.839 -2.229 0.805; H -1.849 -1.657 -0.533; H -2.043 -0.970 1.095; C 1.605 1.522 0.099; N 1.190 1.099 1.301; H 2.601 1.314 -0.294; H 1.169 2.443 -0.278; H 0.888 0.716 -1.206; H 1.840 0.423 1.692"}}, "rates": {"method": "Transition-state theory for this one path, with no tunnelling or recrossing. It's capped where the step or its reverse would outrun the collisions of hard spheres 5 Å across. It's the forward rate alone, in the high-pressure limit, so a small molecule at a reactor's pressure can be far slower, and a surface far faster. The rates aren't checked against measurements, and an error of 10 kJ/mol changes one 8-fold at 300 °C. The methods share their entropies, whose error can be tenfold too, and isn't in the spread.", "200 °C": {"log10_of_the_rate_per_s": {"ωB97M-V": -7.5, "PBE0-D3(BJ)": -7.0, "r²SCAN-D4": -5.6, "ωB97M(2)": -7.8, "CCSD(T)": -7.2}, "spread_across_methods_in_powers_of_ten": 2.2, "in_ωB97M-V": {"set_by": "the saddle", "ΔH_kJ_per_mol": 177, "log10_of_the_prefactor_of_exp(−ΔH/RT)_per_s": 12.1}}, "300 °C": {"log10_of_the_rate_per_s": {"ωB97M-V": -4.0, "PBE0-D3(BJ)": -3.6, "r²SCAN-D4": -2.4, "ωB97M(2)": -4.2, "CCSD(T)": -3.7}, "spread_across_methods_in_powers_of_ten": 1.8, "in_ωB97M-V": {"set_by": "the saddle", "ΔH_kJ_per_mol": 177, "log10_of_the_prefactor_of_exp(−ΔH/RT)_per_s": 12.2}}, "400 °C": {"log10_of_the_rate_per_s": {"ωB97M-V": -1.5, "PBE0-D3(BJ)": -1.1, "r²SCAN-D4": -0.1, "ωB97M(2)": -1.7, "CCSD(T)": -1.2}, "spread_across_methods_in_powers_of_ten": 1.5, "in_ωB97M-V": {"set_by": "the saddle", "ΔH_kJ_per_mol": 177, "log10_of_the_prefactor_of_exp(−ΔH/RT)_per_s": 12.3}}}, "species": [{"species": "ZnMe(NHMe)", "name": "methyl(methylamido)zinc", "formula": "C2H7NZn", "spin": "singlet", "starts_relaxed": {"by the learned potential": 24, "by DFT, until clearly higher": 1}, "in_PBE0-D3(BJ)": {"bonds_to_the_centre": [{"ligand": "Me", "count": 1, "distances_Å": {"Zn–C": 1.91}, "bond_order": 0.64, "relaxed_force_constant_N_per_m": 243, "ligand's_intrinsic_charge_e": -0.55}, {"ligand": "NHMe", "count": 1, "distances_Å": {"Zn–N": 1.801}, "bond_order": 0.5, "relaxed_force_constant_N_per_m": 352, "ligand's_intrinsic_charge_e": -0.71}], "angles_degrees": {"C–Zn–N": [180]}, "centre's_charge_e": {"intrinsic": 1.25, "Bader": 0.93}, "dipole_moment_D": 0.23, "highest_filled_level_eV": -5.9, "orbital_gap_eV": 5.51, "zero_point_energy_kJ_per_mol": 232.3, "entropy_at_298_K_J_per_mol_K": 358, "strongest_harmonic_infrared_bands_[cm⁻¹,km/mol]": [[334, 70], [655, 55], [708, 58], [1146, 106], [2982, 139]], "atoms_Å": "Zn 0.000 0.000 0.000; C -1.491 -1.186 -0.136; H -1.449 -1.948 0.646; H -1.496 -1.698 -1.101; H -2.434 -0.647 -0.031; C 1.835 2.104 -0.841; N 1.405 1.120 0.124; H 2.849 1.917 -1.218; H 1.819 3.127 -0.441; H 1.175 2.101 -1.711; H 1.995 1.100 0.939"}}, {"species": "ZnHMe", "name": "hydrido(methyl)zinc", "formula": "CH4Zn", "spin": "singlet", "starts_relaxed": {"by the learned potential": 24, "by DFT, until clearly higher": 3}, "in_PBE0-D3(BJ)": {"bonds_to_the_centre": [{"ligand": "H", "count": 1, "distances_Å": {"Zn–H": 1.526}, "bond_order": 0.55, "relaxed_force_constant_N_per_m": 220, "ligand's_intrinsic_charge_e": -0.51}, {"ligand": "Me", "count": 1, "distances_Å": {"Zn–C": 1.926}, "bond_order": 0.51, "relaxed_force_constant_N_per_m": 231, "ligand's_intrinsic_charge_e": -0.58}], "angles_degrees": {"C–Zn–H": [180]}, "centre's_charge_e": {"intrinsic": 1.1, "Bader": 0.77}, "dipole_moment_D": 0.49, "highest_filled_level_eV": -7.56, "orbital_gap_eV": 7.21, "zero_point_energy_kJ_per_mol": 108.8, "entropy_at_298_K_J_per_mol_K": 253, "strongest_harmonic_infrared_bands_[cm⁻¹,km/mol]": [[438, 75], [574, 15], [706, 131], [1940, 223], [3123, 22]], "atoms_Å": "Zn 0.000 0.000 0.000; H -0.489 -0.570 1.329; C 0.618 0.719 -1.676; H -0.087 0.501 -2.482; H 1.585 0.294 -1.955; H 0.734 1.804 -1.620"}}, {"species": "HN=CH2", "name": "methanimine", "formula": "CH3N", "smiles": "C=N", "spin": "singlet"}], "run_times": ["search over shapes, conformers and spins, with the learned potential OrbMol-v2, 3 runs (5 to 11 atoms): 16 to 21 s each on 4 vCPUs (AMD EPYC, Intel Xeon).", "PBE0-D3(BJ) relaxations and vibrations, in the DFT code, 3 runs (5 to 11 atoms): 31 to 110 s each on 4 vCPUs (AMD EPYC).", "single points in four functionals, with PBE0's charges and bond orders, in the DFT code, 4 runs (5 to 11 atoms): 21 to 84 s each on 4 vCPUs (AMD EPYC).", "CCSD(T) in a triple-zeta basis, and MP2 in a quadruple-zeta one, in the DFT code, 2 runs (11 atoms): 34 to 37 s each on 16 vCPUs (AMD EPYC).", "CCSD(T) in a triple-zeta basis, and MP2 in a quadruple-zeta one, in the DFT code (6 atoms): 12 s on 8 vCPUs (AMD EPYC).", "CCSD(T) in a triple-zeta basis, and MP2 in a quadruple-zeta one, in the DFT code (5 atoms): 10 s on 4 vCPUs (AMD EPYC).", "search for the saddle point, with the learned potential OrbMol-v2 (11 atoms): 197 s on 4 vCPUs (Intel Xeon).", "PBE0-D3(BJ) saddle search and vibrations, in the DFT code (11 atoms): 337 s on 4 vCPUs (AMD EPYC)."]}